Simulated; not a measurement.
{"formula": "BaZnOS", "space_group": "Cmcm", "property": "the band gap in the modified Becke–Johnson potential, a semilocal stand-in for a hybrid", "method": {"name": "the mBJ potential, starting from the crystal as relaxed in r²SCAN", "program": "VASP 6.6.1", "run_in": "mBJ", "in_general": "Tran and Blaha's potential (2009) is made for gaps. It is self-consistent on the ground state's structure and magnetic order, without spin–orbit coupling. In our tests against measured gaps, it erred by 0.2 eV without bias for 29 common s–p semiconductors, where r²SCAN was 0.55 too low. mBJ averaged 0.7 too low for wide-gap insulators, 0.4 for empty d shells and 1.3 for copper(I). Open d shells can be far off. VASP gives the potential and its levels, and our own scripts find the band edges.", "caveats": ["The authors of mBJ fitted its two parameters to the measured band gaps of 23 solids, and this crystal may have been among them."]}, "structure": {"cell": {"a": 3.954, "b": 12.904, "c": 6.124}, "sites": [["Ba", "4c", 0, 0.3926, 0.25], ["Zn", "4c", 0, 0.0971, 0.25], ["O", "4a", 0, 0, 0], ["S", "4c", 0, 0.6918, 0.25]], "relaxed_in": "r²SCAN", "starting_structure": "a measured one from the Crystallography Open Database"}, "values": {"band_gap_in_mBJ_in_eV": 3.36, "excess_of_the_least_direct_gap_over_the_band_gap_in_mBJ_in_eV": 0.38}, "notes_on_the_results": {"notes": ["Band gap in mBJ, by VASP, on the structure that r²SCAN gave: 3.36 eV, indirect, from Γ to the zone-boundary point k = (0, 1, 0). The least direct gap is 3.74 eV, at a point near k = (0, 0.72, 0). Here k is in the reciprocal axes of the conventional cell.", "The potential's strength c, which follows from the cell's mean of |∇ρ|/ρ, is 1.30. Becke and Johnson's own potential has c = 1.", "Band gap in r²SCAN itself, by our DFT code in the ground state: 2.69 eV, indirect, from Γ to the zone-boundary point k = (0, 1, 0)."]}, "run_times": {"this_calculation": ["VASP, mBJ ground state and band-edge search (8 atoms, 60 k-points): 2.2 min on 16 vCPUs (Intel Xeon)."]}}